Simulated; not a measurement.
{"formula": "Ag2HgSiSe3S", "space_group": "Cm", "property": "Raman spectrum", "method": {"name": "harmonic modes at Γ, from force constants by displacements in r²SCAN+rVV10, and Born charges and Raman tensors by perturbation theory in r²SCAN, with Placzek's formula for a powder's areas at 532 nm and 300 K, off resonance", "program": "The DFT code, with our own scripts for the modes, their symmetries and their areas", "known_error": "In our tests on 40 insulators, half of 110 measured Raman lines were met within 1.4%, and nine in ten within 7%; the line of largest area was the one that is measured strongest in 8 of 10 crystals (whose spectra we took from memory), and no efficiency was set against a measured one."}, "notes": ["Strongest means of largest area. Widths aren't calculated, and a narrow line may stand taller.", "Only a few kinds of bond are examined in naming a mode's motion, so it may also stretch others.", "Stability away from Γ wasn't calculated.", "The values leave out spin–orbit coupling.", "The remaining notes are on the crystal's structure and ground state.", "r²SCAN+rVV10 puts Cu's and Ag's filled d levels too high, so such a compound's gap is typically 0.6 to 1.1 eV too narrow, and can close."], "caution": "Some of these results are doubtful; see the notes after them.", "values": {"lines_allowed_by_symmetry": 21, "strongest_line_cm-1": 168, "strongest_line_percent_of_area": 25, "strongest_line_efficiency_1e-9_per_cm_per_sr": 3700, "total_efficiency_1e-9_per_cm_per_sr": 15000, "lines": [{"frequency_cm-1": 14, "symmetry": "A″", "area_percent_of_strongest": null, "kinetic_energy_and_motion": "Ag 47%, Hg 35%, Se 16%"}, {"frequency_cm-1": 31, "symmetry": "A′", "area_percent_of_strongest": null, "kinetic_energy_and_motion": "Hg 57%, Ag 28%"}, {"frequency_cm-1": 41, "symmetry": "A″", "area_percent_of_strongest": null, "kinetic_energy_and_motion": "Ag 73%, Se 17%"}, {"frequency_cm-1": 45, "symmetry": "A′", "area_percent_of_strongest": null, "kinetic_energy_and_motion": "Hg 54%, Ag 21%, Se 17%"}, {"frequency_cm-1": 56, "symmetry": "A′", "area_percent_of_strongest": 34, "kinetic_energy_and_motion": "Ag 88%"}, {"frequency_cm-1": 63, "symmetry": "A″", "area_percent_of_strongest": 3, "kinetic_energy_and_motion": "Ag 84%"}, {"frequency_cm-1": 109, "symmetry": "A″", "area_percent_of_strongest": 20, "kinetic_energy_and_motion": "Se 52%, Hg 21%, Ag 21%"}, {"frequency_cm-1": 110, "symmetry": "A′", "area_percent_of_strongest": 23, "kinetic_energy_and_motion": "Se 35%, Ag 27%"}, {"frequency_cm-1": 122, "symmetry": "A′", "area_percent_of_strongest": 24, "kinetic_energy_and_motion": "Se 47%, Ag 45%"}, {"frequency_cm-1": 148, "symmetry": "A″", "area_percent_of_strongest": 12, "kinetic_energy_and_motion": "Se 84%"}, {"frequency_cm-1": 163, "symmetry": "A′", "area_percent_of_strongest": 62, "kinetic_energy_and_motion": "Se 77%"}, {"frequency_cm-1": 168, "symmetry": "A′", "area_percent_of_strongest": 100, "kinetic_energy_and_motion": "Se 90%"}, {"frequency_cm-1": 168, "symmetry": "A″", "area_percent_of_strongest": 22, "kinetic_energy_and_motion": "Se 86%"}, {"frequency_cm-1": 178, "symmetry": "A″", "area_percent_of_strongest": 14, "kinetic_energy_and_motion": "Se 77%"}, {"frequency_cm-1": 191, "symmetry": "A′", "area_percent_of_strongest": 8, "kinetic_energy_and_motion": "Se 75%"}, {"frequency_cm-1": 239, "symmetry": "A′", "area_percent_of_strongest": 21, "kinetic_energy_and_motion": "S 64%, Se 28%"}, {"frequency_cm-1": 248, "symmetry": "A″", "area_percent_of_strongest": 12, "kinetic_energy_and_motion": "S 80%"}, {"frequency_cm-1": 267, "symmetry": "A′", "area_percent_of_strongest": 38, "kinetic_energy_and_motion": "S 54%, Se 29%"}, {"frequency_cm-1": 373, "symmetry": "A″", "area_percent_of_strongest": 3, "kinetic_energy_and_motion": "Si 84%, Se 16%"}, {"frequency_cm-1": 384, "symmetry": "A′", "area_percent_of_strongest": 2, "kinetic_energy_and_motion": "Si 82%, Se 15%"}, {"frequency_cm-1": 509, "symmetry": "A′", "area_percent_of_strongest": 9, "kinetic_energy_and_motion": "Si 62%, S 36%; stretches Si–S"}], "optical_modes_by_where_symmetry_allows_them": {"Raman and infrared": "12A′ + 9A″"}, "mean_electronic_permittivity": 8.11}, "structure": {"cell": {"a": 8.233, "b": 8.092, "c": 7.083, "beta": 124.71}, "sites": [["Ag", "4b", 0, 0.2216, 0], ["Hg", "2a", 0.5828, 0, 0.5001], ["Si", "2a", 1.0372, 0, 0.4786], ["Se", "2a", 0.6978, 0, 0.2221], ["Se", "4b", 0.1248, 0.2211, 0.7218], ["S", "2a", 0.1646, 0, 0.2918]], "relaxed_in": "r²SCAN+rVV10", "starting_structure": "a calculated one from the Open Quantum Materials Database"}, "ground_state": {"method": "r²SCAN+rVV10", "program": "dft", "energy_above_hull_meV_per_atom": 42, "magnetic_order": "none"}, "notes_on_the_results": {"notes": ["Its lines under 50 cm⁻¹ aren't counted among the strongest, in the shares or in the efficiencies. They lie close to the laser's own line, and their areas go nearly as the inverse square of an unsure frequency. As calculated, and in percent of the strongest line above 50 cm⁻¹, those areas are 64 at 14, 167 at 31, 17 at 41 and 112 at 45 cm⁻¹.", "A spectrum might not resolve the strongest and the line at 168.2 cm⁻¹. As one line, they would have an efficiency of 4510 × 10⁻⁹ per cm and steradian, but only vibrations that symmetry makes equal count as one line here.", "In the vibration at 168 cm⁻¹, with the largest move of an atom taken as 0.1 Å, the first-order changes of length include +0.02 Å for Ag–S (2.48 Å long), −0.06 to −0.04 Å for Ag–Se (2.59 to 2.70 Å long, and changing most at 2.59) and +0.04 to +0.10 Å for Hg–Se (2.63 to 2.66 Å long, and changing most at 2.66).", "With a least direct gap of only 0.70 eV in r²SCAN+rVV10, the Raman strengths are rough, and in our test a gap of 1.2 eV gave ZnO the wrong strongest line. They grow fast as a gap narrows, so any error in the gap shows in them, and a laser of 2.33 eV that is near the real gap, or above it, gives other strengths, by resonance.", "The lowest frequency is too near zero to tell whether the crystal would distort, since for such a vibration a real one under 20 cm⁻¹ can't be told from an imaginary one.", "Polar modes are given at their transverse frequencies, with only the Raman area that is scattered within about 15 cm⁻¹ of those. Their longitudinal and oblique waves scatter at other frequencies, up to 530 cm⁻¹, and are left out of the lines, the total and the shares.", "The remaining notes are on the crystal's structure and ground state.", "The crystal's relaxation moved far from the starting structure."]}, "run_times": {"this_property": ["r²SCAN+rVV10 finite-difference Γ-point phonons with their ground state, 2 runs (8 atoms): 3.0 min (200 k-points) and 11 min (800 k-points) on 16 vCPUs (AMD EPYC).", "r²SCAN DFPT permittivity and Born charges with their ground state (8 atoms, 200 k-points, further k-points of its own for the field's response): 2.5 min on 16 vCPUs (Intel Xeon).", "r²SCAN DFPT Raman tensors and χ⁽²⁾ with their ground state (8 atoms, 4×4×4 k-mesh, 567-point k-mesh for the density and further k-points of its own for the field's response): 25 min on 16 vCPUs (AMD EPYC).", "Together these used 11 vCPU-hours."]}}